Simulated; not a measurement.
{"formula": "TiN", "space_group": "Fm-3m", "property": "the elastic constants, and the bulk, shear and Young's moduli", "method": {"name": "small strains, starting from the crystal as relaxed in BEEF-vdW", "program": "VASP 6.6.1", "run_in": "BEEF-vdW", "as_run": ["VASP strained the relaxed crystal, in BEEF-vdW."], "in_general": "The cell is strained slightly along each independent direction, its atoms are relaxed, and the elastic constants are read from the stresses, in the ground state's own method and magnetic order. The moduli are Hill's means for a dense polycrystal at 0 K. They say how a perfect crystal gives at first, and nothing of when it yields or breaks. Our DFT code, VASP or ABINIT gives the forces and stresses, and our own scripts fit the constants to them. Outside our DFT code they also relax the atoms, and they correct VASP's stress for its cutoff."}, "notes": ["VASP strained the relaxed crystal, in BEEF-vdW."], "values": {"bulk_modulus_in_GPa": 274, "shear_modulus_in_GPa": 184, "Young's_modulus_in_GPa": 452}, "structure": {"cell": {"a": 4.251}, "sites": [["Ti", "4a", 0, 0, 0], ["N", "4b", 0.5, 0.5, 0.5]], "relaxed_in": "BEEF-vdW", "starting_structure": "a measured one from the Crystallography Open Database"}, "notes_on_the_results": {"notes": ["Elastic constants in GPa (atoms relaxed under strains of about 2%): C₁₁ = 576, C₁₂ = 123, C₄₄ = 161.", "A polycrystal, by Hill's mean: bulk modulus 274 GPa, shear modulus 184 GPa, Young's modulus 452 GPa, Poisson's ratio 0.22."]}, "run_times": {"this_calculation": ["The learned potential PET-OMat, finite-difference Hessian to precondition DFT's relaxation, 2 runs (2 atoms): 1 s each on 4 vCPUs (AMD EPYC).", "VASP, BEEF-vdW relaxation in a fixed cell for the elastic constants, 2 runs (2 atoms, 27×27×27 k-mesh, 1 step): 90 s to 2.1 min each on 16 vCPUs (AMD EPYC).", "Together these used 57 vCPU-minutes."]}}